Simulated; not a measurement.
{"formula": "La2YbS4", "space_group": "I-42d", "property": "refractive index and optical absorption", "method": {"name": "r²SCAN with spin–orbit coupling, by independent particles, with the shift that would give HSE06's gap without the coupling, and without excitons, local fields or phonons", "program": "dft"}, "notes": ["Optical spectrum by independent particles, in the DFT code with r²SCAN and spin–orbit coupling, on the structure that r²SCAN relaxed, without excitons, local fields or phonons. Each transition is smeared by 0.1 eV, which limits how well an onset is placed.", "The remaining notes are on the crystal's structure and ground state.", "r²SCAN binds trivalent Yb too weakly, by about 0.6 eV for each Yb atom beyond its usual error, and divalent YbCl₂ by 0.4, in our tests against measurement.", "r²SCAN puts ytterbium's filled 4f states too high, so the real gap may be much wider than r²SCAN's.", "The ground state's two gaps alone don't show whether spin–orbit coupling has inverted the bands.", "With spin–orbit coupling a gap in r²SCAN is usually too narrow, unless the bands are inverted, so it needn't be nearer the real one than the gap without."], "caution": "Some of these results are doubtful; see the notes after them.", "values": {"refractive_index_at_589_nm": null, "onset_of_direct_absorption_at_1_per_μm_eV": null}, "structure": {"cell": {"a": 8.638, "c": 8.705}, "sites": [["La", "8d", 0.3709, 0.25, 0.125], ["Yb", "4a", 0, 0, 0], ["S", "16e", 0.0717, 0.1819, 0.3009]], "relaxed_in": "r²SCAN", "starting_structure": "a calculated one from the Alexandria database"}, "ground_state": {"method": "r²SCAN", "program": "dft", "energy_above_hull_meV_per_atom": 15, "magnetic_order": "none"}, "notes_on_the_results": {"notes": ["Since the unshifted direct gap with the coupling is so narrow, none of the figures in these notes is given as a value.", "Every transition is moved up by 1.31 eV, which without the coupling would make the least direct gap 1.73 eV, as in HSE06. The coupling narrows r²SCAN's least direct gap by 0.30 eV, to 0.12 eV, which the shift makes 1.43 eV. The band gap is taken as 1.43 eV too, since the change in r²SCAN's would leave the one in HSE06 at 1.44 eV, above that direct gap.", "Averaged over polarisations, absorption reaches 1 per μm (10⁴ cm⁻¹) at 1.43 eV, which is at the band gap of 1.43 eV, and 10 per μm at 1.66 eV. At 589 nm (2.10 eV) it is 32 per μm.", "The polarisations' onsets lie close together: their spread, from where one reaches 1 per μm to where all do, is 0.04 eV.", "Up to 8 eV, the mean ε₂, smoothed by 0.1 eV, has peaks of 8.7 at 1.9 eV, 1.7 at 3.3 eV, 9.6 at 5.9 eV and 9.7 at 7.5 eV.", "With the ions held, the mean permittivity is 8.13 in the static limit, for a long-wave index of 2.85 and a birefringence of 0.060. At 589 nm the mean refractive index is 2.37 (2.32 across c and 2.47 along c), with a birefringence of 0.147. That photon's energy lies above the direct gap, so the index there is the real part of a complex one, and can change fast with the wavelength. The mean index doesn't rise from 656 nm to 486, where it is 3.37 and 2.25, so it has no Abbe number.", "Sunlight (AM1.5G) offers 31.5 mA/cm² above the band gap of 1.43 eV, of which a film 500 nm thick on a mirror, with no reflection at its front, absorbs 31.1. With only the radiative loss of a perfect absorber with that gap, the film's efficiency would be 32.6%.", "Without the coupling, by the same functional and shift, absorption would reach 1 per μm at 1.74 eV, which is 0.01 eV above its band gap of 1.73 eV; at 589 nm the absorption would be 15 per μm and the index 3.40; the film's efficiency would be 27.7%.", "The shift exceeds the unshifted direct gap with the coupling, so the strength of the absorption near the edge is uncertain. With the coupling the unshifted direct gap is under 0.15 eV. In this sum one k-point at so narrow a gap stands for its whole cell of the mesh, or is missed, so the absorption near the edge and the permittivity can be out several times over. r²SCAN misplaces the f levels of La and Yb, so the transitions from or to them are unreliable."], "on_the_method": {"known_error": "Our tests don't cover a spectrum that fails its checks."}}, "run_times": {"this_property": ["r²SCAN single point (14 atoms, 3×3×3 k-mesh): 13 s on 4 vCPUs (Intel Xeon).", "HSE06 single point with band energies (14 atoms, 75 k-points, bands at 5 k-points): 4.8 min on 16 vCPUs (Intel Xeon).", "r²SCAN+SOC single point with band energies (14 atoms, 75 k-points, with a search for the band edges over many further k-points): 38 s on 16 vCPUs (Intel Xeon).", "r²SCAN+SOC single point with independent-particle optics (14 atoms, 5×5×5 k-mesh, 15×15×15 k-mesh for the optics, 238 empty bands): 83 min on 32 vCPUs (Intel Xeon).", "r²SCAN single point with independent-particle optics (14 atoms, 5×5×5 k-mesh, 15×15×15 k-mesh for the optics, 189 bands): 2.6 min on 16 vCPUs (Intel Xeon).", "r²SCAN single point with independent-particle optics (14 atoms, 5×5×5 k-mesh, 189 bands, k·p interpolation between the k-points): 2.8 min on 4 vCPUs (Intel Xeon).", "Together these used 47 vCPU-hours."]}}